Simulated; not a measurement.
{"formula": "Ag3HfF9", "space_group": "Cc", "property": "refractive index and optical absorption", "method": {"name": "r²SCAN by independent particles, moved to HSE06's gap, without excitons, local fields, phonons or spin–orbit coupling", "program": "dft", "known_error": "We have no test on magnets, and in our tests on 54 other crystals with direct gaps over 1.2 eV, it missed the refractive index measured below the gap by 3% on average."}, "notes": ["Spin–orbit coupling, which is left out, narrows the band gap by an estimated 0.06 eV, and may move the onsets by as much.", "The onsets share the error of HSE06's gap. We have no test on such magnets, and in our tests on 44 magnetic insulators of 3d metals HSE06 missed the measured gap by 0.7 eV on average.", "Coordinates of k are in the reciprocal axes of the conventional cell.", "The remaining notes are on the crystal's structure and ground state.", "r²SCAN can choose the wrong magnetic order, or give one to a crystal that really has none."], "caution": "Some of these results are doubtful; see the notes after them.", "structure": {"cell": {"a": 13.188, "b": 5.406, "c": 10.708, "beta": 109.9}, "sites": [["Ag", "4a", 0, 0.0096, 0], ["Ag", "4a", 0.0125, 0.4946, 0.263], ["Ag", "4a", 0.3043, -0.0379, 0.9029], ["Hf", "4a", 0.2233, 0.5031, 0.113], ["F", "4a", 0.0775, 0.6685, 0.1334], ["F", "4a", 0.1064, 0.3201, -0.058], ["F", "4a", 0.1809, 0.2293, 0.46], ["F", "4a", 0.2639, 0.1873, 0.7164], ["F", "4a", 0.154, 0.2414, 0.1895], ["F", "4a", 0.354, 0.3709, 0.2633], ["F", "4a", 0.4126, 0.1796, 0.5902], ["F", "4a", 0.3137, 0.3758, 0.011], ["F", "4a", 0.4434, 0.1555, 0.8915]], "relaxed_in": "r²SCAN", "starting_structure": "a calculated one from the Alexandria database"}, "values": {"refractive_index_at_long_wavelengths": 2.27, "electronic_permittivity": 5.16, "refractive_index_at_589_nm": 1.05, "refractive_index_at_589_nm_by_polarisation": {"along b": 0.8, "at 3° from c": 1.11, "nearly perpendicular to the bc plane": 1.45}, "birefringence_at_long_wavelengths": 0.32, "birefringence_at_589_nm": 0.649, "abbe_number": null, "onset_of_direct_absorption_at_1_per_μm_eV": 1.24, "onset_above_band_gap_eV": 0.01, "onset_of_direct_absorption_at_10_per_μm_eV": 1.25, "direct_absorption_at_589_nm_per_μm": 21, "efficiency_of_an_ideal_solar_cell_0.5_μm_thick_by_direct_absorption_percent": 32.8}, "ground_state": {"method": "r²SCAN", "program": "dft", "energy_above_hull_meV_per_atom": 56, "magnetic_order": "antiferromagnetic"}, "notes_on_the_results": {"notes": ["Every transition is moved up by 0.69 eV, which makes the least direct gap 1.24 eV, as in HSE06. That is also its band gap.", "The transition across r²SCAN's least direct gap, at the zone-boundary point k = (0.5, 0.5, −0.5), is weak: its Kane energy 2|p|²/m is 0.04 eV, as a mean over polarisations. No transition at that point up to 3.0 eV higher has a mean Kane energy of 1 eV. But absorption is strong just above that gap, so the transition across the least direct gap doesn't describe the edge.", "Up to 8 eV, the mean ε₂, smoothed by 0.1 eV, has 5 peaks, of which the lowest in energy and the most prominent are 8.6 at 1.3 eV, 4.8 at 1.8 eV, 0.79 at 3.2 eV and 0.85 at 5.2 eV.", "Light of 589 nm lies above the direct gap, so the index there is the real part of a complex one, which we haven't tested and which can change fast with the wavelength. The mean index doesn't rise from 656 nm to 486, where it is 1.58 and 1.16, so it has no Abbe number.", "Sunlight (AM1.5G) offers 38.2 mA/cm² above the band gap of 1.24 eV, of which a film 500 nm thick on a mirror, with no reflection at its front, absorbs 37.9. With only the radiative loss of a perfect absorber with that gap, a film's efficiency would be 32.8%. That is as uncertain as the absorption near the edge.", "The shift exceeds the gap that it corrects, so the strength of the absorption near the edge is uncertain. Where that absorption is strong, the index is uncertain too, even at long wavelengths. In a magnet one shift for all transitions is crude, and those within an ion's own shell, which colour many such crystals, are missing.", "The remaining notes are on the crystal's structure and ground state.", "The crystal's relaxation moved far from the starting structure.", "Against the structure on which the magnetic orders were first compared, the lowest one's relaxation strains the crystal by up to 1.2% and shifts atoms by up to 0.13 Å.", "Without a U, the gap in r²SCAN of a compound with moments on an open d shell can be several times too narrow."]}, "run_times": {"this_property": ["HSE06 single point with band energies (26 atoms, 24 k-points, bands at 4 k-points, spin-polarised): 2.4 min on 16 vCPUs (AMD EPYC).", "r²SCAN single point with independent-particle optics (26 atoms, 120 k-points, 60-point k-mesh for the optics, 234 bands, k·p interpolation between the k-points, spin-polarised): 2.9 min on 16 vCPUs (AMD EPYC).", "r²SCAN single point with independent-particle optics (26 atoms, 120 k-points, 1 k-point for the optics, 44 empty bands, spin-polarised): 3.0 min on 16 vCPUs (AMD EPYC).", "Together these used 2.2 vCPU-hours."]}}